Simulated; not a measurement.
{"formula": "Ni3In", "space_group": "I4/mmm", "property": "plasma frequency and Fermi velocity", "method": {"name": "r²SCAN", "program": "The DFT code and BoltzTraP2 26.3.1", "known_error": "In our tests on 28 metals, its plasma frequencies missed the measured ones by 13% in the median and were mostly too high, most of all in the magnets Fe and FeSn, at 1.7 and 2.6 times the measured."}, "notes": ["BoltzTraP2 interpolated the bands from 4183 irreducible k-points. The sums over the Fermi surface are at 300 K, without spin–orbit coupling, averaged over magnetic domains. The plasma frequency is Drude's, unscreened. All electrons are taken to have one mean free path λ, which isn't calculated. Correlations that make electrons heavier are left out.", "These are the figures of the magnetic order that is given, and can change much with that order."], "caution": "The crystal's structure or ground state is in some doubt; see the notes after the results.", "structure": {"cell": {"a": 3.796, "c": 7.018}, "sites": [["Ni", "2a", 0, 0, 0], ["Ni", "4d", 0, 0.5, 0.25], ["In", "2b", 0, 0, 0.5]], "relaxed_in": "r²SCAN", "starting_structure": "a calculated one from the Open Quantum Materials Database"}, "values": {"plasma_frequency_eV": 3.35, "rms_fermi_velocity_1e5_m_per_s": 2.47, "resistivity_times_mean_free_path_1e-16_ohm_m2": 14.3, "lowest_plasma_frequency_eV": 3.07, "highest_plasma_frequency_eV": 3.85, "resistivity_times_mean_free_path_along_best_axis_1e-16_ohm_m2": 10.5, "resistivity_times_mean_free_path_along_worst_axis_1e-16_ohm_m2": 17.4}, "ground_state": {"method": "r²SCAN", "program": "dft", "energy_above_hull_meV_per_atom": 87, "magnetic_order": "antiferromagnetic", "kind_of_order_is_decided_in_this_method": false}, "notes_on_the_results": {"notes": ["The plasma frequency is 3.07 eV in the ab plane and 3.85 along c, with a root mean square of 3.35. On their own k-mesh, these sums have 0.89 states per eV and atom at the Fermi level.", "The resistivity times λ is 17.4 × 10⁻¹⁶ Ω m² in the ab plane and 10.5 along c, with a harmonic mean of 14.3.", "The remaining notes are on the crystal's structure and ground state.", "Another structure of this formula, one from the Materials Project in space group P6_3/mmc, lies 36 meV per atom below the crystal.", "The magnetic order is undecided, since the lowest states are too close to rank with confidence. DFT often gives a metal weak moments that the real one lacks, so this one's may not be real.", "In its magnetic order, a distortion strains the crystal by up to 0.3% and shifts atoms by up to 0.02 Å, which is averaged out in the structure that is given."]}, "run_times": {"this_property": ["r²SCAN single point with band energies, 17 runs (8 atoms, 2,400 k-points, spin-polarised): from 27 s (bands at 320 k-points) to 80 s (bands at 523 k-points) on 16 vCPUs, summing to 15 min.", "BoltzTraP2, band interpolation and Boltzmann transport, 3 runs (8 atoms, 16 bands): from 13 s (202 irreducible k-points) to 29 s (1,514 irreducible k-points) on 4 vCPUs (AMD EPYC), summing to 57 s.", "BoltzTraP2, band interpolation and Boltzmann transport (8 atoms, 16 bands, 4,183 irreducible k-points): 54 s on 32 vCPUs (AMD EPYC).", "Together these used 4.5 vCPU-hours."]}}